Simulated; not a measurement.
{"formula": "Sc6PdGa5", "space_group": "Cmmm", "property": "relaxed structure and formation energy", "method": {"name": "r²SCAN", "program": "dft", "known_error": "On alloys and other crystals with few anions or none in our tests, it missed measured formation enthalpies by 0.05 eV per atom and volumes by 1.5% on average. Its competing phases and elements may have used any of our builds. Put on one zero, their energies agreed within 0.13 meV per atom in nine of ten, but about one magnetic run in fifty ended in another state."}, "notes": ["A learned potential took the relaxation's first steps, and DFT finished it. No distortion of lower symmetry was looked for, except any that an order of spins or orbitals brings, so the crystal may be unstable against one.", "The hull is built from a list of measured and predicted phases of these elements, in the same method. Most of those were relaxed by a learned potential and then loosely by DFT, which in a few left the potential's cell as it was.", "In our tests the cohesive energies of 22 transition metals missed by 0.4 eV per atom on average, and a compound carries its elements' errors in proportion.", "The states at the Fermi level are averaged over about 0.1 eV.", "A label such as Sc1 counts that element's sites, in the structure's order.", "The formation energy is relative to hcp Sc (ferromagnetic in r²SCAN, unlike the real metal; the moments lower that metal by about 40 meV per Sc atom), fcc Pd (ferromagnetic in r²SCAN, unlike the real metal; the moments lower that metal by about 10 meV per Pd atom) and α-Ga.", "Our list of phases has no other structure of this formula, so none was compared."], "structure": {"cell": {"a": 4.707, "b": 14.119, "c": 6.715}, "sites": [["Sc", "4k", 0, 0, 0.2514], ["Sc", "8n", 0, 0.3339, 0.2472], ["Pd", "2b", 0.5, 0, 0], ["Ga", "2c", 0.5, 0, 0.5], ["Ga", "4i", 0, 0.1622, 0], ["Ga", "4j", 0, 0.1684, 0.5]], "relaxed_in": "r²SCAN", "before_relaxation": {"source": "a calculated one from the Alexandria database", "space_group": "Cmmm", "cell": {"a": 4.648, "b": 13.96, "c": 6.966}, "sites": [["Sc", "4k", 0, 0, 0.2507], ["Sc", "8n", 0, 0.3336, 0.2476], ["Pd", "2b", 0.5, 0, 0], ["Ga", "2c", 0.5, 0, 0.5], ["Ga", "4i", 0, 0.1626, 0], ["Ga", "4j", 0, 0.168, 0.5]]}}, "values": {"formation_energy_eV_per_atom": -0.682, "energy_above_hull_meV_per_atom": 38, "cohesive_energy_eV_per_atom": 4.22, "band_gap_eV": 0.0, "states_at_fermi_level_per_eV_per_atom": 0.59, "unenhanced_sommerfeld_coefficient_mJ_per_K2_per_mol_of_atoms": 1.38, "density_g_per_cm3": 5.39, "volume_Å3_per_atom": 18.59, "magnetic_order": "none", "dimensions_of_bonding": 3, "is_polar": false, "nearest_neighbours_Å": {"Sc–Ga": 2.85, "Sc–Pd": 2.87}, "neighbours": {"Sc1": "6 Ga (2 at 2.85, 2 at 2.89 and 2 at 2.90 Å), 2 Pd at 2.90 Å and 6 Sc (4 at 3.32, 1 at 3.34 and 1 at 3.38 Å)", "Sc2": "1 Pd at 2.87 Å, 7 Ga at 2.88 to 2.94 Å and 6 Sc (3 at 3.32, 2 at 3.34 and 1 at 3.40 Å)", "Pd": "8 Sc (4 at 2.87 and 4 at 2.90 Å) and 6 Ga (4 at 3.28 and 2 at 3.36 Å)", "Ga1": "8 Sc (4 at 2.89 and 4 at 2.90 Å), 4 Ga at 3.35 Å and 2 Pd at 3.36 Å", "Ga2": "8 Sc (2 at 2.85, 4 at 2.88 and 2 at 2.94 Å) and 2 Pd at 3.28 Å", "Ga3": "8 Sc (2 at 2.89 and 6 at 2.90 Å) and 6 Ga (2 at 3.29, 2 at 3.35 and 2 at 3.36 Å)"}, "lowest_mixture_of_other_formulas": [{"formula": "ScGa", "space_group": "Cmcm", "share_of_atoms": 0.833, "formation_energy_eV_per_atom": -0.683, "structure_is_from": "the Materials Project"}, {"formula": "ScPd", "space_group": "Pm-3m", "share_of_atoms": 0.167, "formation_energy_eV_per_atom": -0.908, "structure_is_from": "the Materials Project"}], "energy_above_that_mixture_meV_per_atom": 38}, "notes_on_the_results": {"notes": ["The relaxed crystal is itself among the listed phases, one from Alexandria.", "No lower state came from starting with parallel spins."]}, "run_times": {"relaxation_and_ground_state": ["The learned potential PET-MAD, first guess at the structure, which DFT may not use (12 atoms): 11 s on 4 vCPUs (AMD EPYC).", "r²SCAN single point, 5 runs (12 atoms): from 9 s (144 k-points, light settings) to 27 s (384 k-points) on 4 vCPUs (AMD EPYC), summing to 92 s.", "r²SCAN relaxation (12 atoms, 162 k-points, 5 steps): 9 s on 16 vCPUs (AMD EPYC).", "r²SCAN single point with band energies (12 atoms, 192 k-points, bands at 190 k-points): 11 s on 16 vCPUs (Intel Xeon).", "Together these used 12 vCPU-minutes."]}}